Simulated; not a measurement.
{"material": "amorphous Zr₀.₆Sn₀.₄O₂ on 3C-SiC", "family": "amorphous insulators on silicon, germanium and other cubic channels", "design": {"channel": "3C-SiC", "host": "Zr", "guest": "Sn", "share": 0.4, "nitrogen": 0}, "what": "one cell of amorphous Zr₀.₆Sn₀.₄O₂", "formula": "Sn14Zr21O70", "method": "Quenched from the melt with the learned potential PET-MAD, which also gave the vibrations, and relaxed with its cell in r²SCAN (our DFT code). The gap with vibrations is from one snapshot, so its difference from the gap at rest is noisy. A gap is at Γ. It passes over one filled level for every 20 anions, and up to as many empty ones that are spread over fewer than ten atoms. The optical permittivity is from r²SCAN in VASP.", "check_against_measurements": {"summary": "This method failed its check, against internal photoemission from one group on 12 channels and photoemission from seven groups on silicon. Between channels, a change in the insulator's conduction edge over the channel's valence edge was 0.68 eV off (root mean square), where 0.5 was allowed and predicting no change gives 0.70. A change of insulator was 0.69 eV off for electrons, against 0.64, and 0.87 for holes, against 0.92. Without silica, both were about twice as far off as predicting no change. Against internal photoemission, the conduction edges of insulators other than silica lay 0.5 eV too low on silicon, on average, and 0.5 eV too high on germanium. Barriers for holes were 0.7 eV too high on average, and Al₂O₃'s and HfO₂'s on silicon 0.9 to 2.3 eV too high. Nine of the alloy channels weren't compared, SiGe among them. The channel's gap, which the barrier for electrons subtracts, is unchecked, as are the density, the permittivity and the bonds.", "properties": {}}, "caveats": ["By our own rule, a cell is partly crystallised if its cations' strongest Bragg peak is over half a perfect crystal's. Glassy ones have 0.15 to 0.4 of it, and some lie between.", "The hybrid's gaps of these glasses can miss those of real films by about 2 eV either way. Silica's is 9.9 eV against a measured 8.9 (Afanas'ev and Stesmans, 2000)."], "quench_ps": 14.1, "partly_crystallised": false, "density_g_cm3": 5.487, "optical_permittivity_zz": 4.19, "gap_ev": {"r2scan": 2.82, "hse06": 3.862, "dielectric_dependent_pbe0": 4.503, "dielectric_dependent_pbe0_with_vibrations": 4.364}, "cations": {"Sn": {"anions_around": 5.429, "median_bond_angstrom": 2.05}, "Zr": {"anions_around": 6.429, "median_bond_angstrom": 2.127}}, "largest_force_left_ev_angstrom": 0.048, "structure_from_learned_potential": {"lattice_angstrom": [[11.248, 0.0, 0.0], [0.0, 11.248, 0.0], [0.0, 0.0, 11.248]], "sites_fractional": [["O", 0.6635, 0.6309, 0.9696], ["Sn", 0.3385, 0.9891, 0.7375], ["Zr", 0.2671, 0.8205, 0.9886], ["O", 0.4263, 0.1191, 0.1815], ["Sn", 0.1088, 0.5706, 0.2275], ["O", 0.8566, 0.8338, 0.2067], ["O", 0.7116, 0.5956, 0.5414], ["Sn", 0.947, 0.4712, 0.701], ["O", 0.1008, 0.8758, 0.4828], ["O", 0.6833, 0.1585, 0.8326], ["Zr", 0.6074, 0.5217, 0.6956], ["O", 0.6532, 0.2306, 0.2989], ["O", 0.8358, 0.3746, 0.3908], ["Zr", 0.6979, 0.0005, 0.7393], ["O", 0.5163, 0.4487, 0.094], ["O", 0.6228, 0.9223, 0.5625], ["O", 0.9632, 0.5562, 0.5397], ["O", 0.2802, 0.3579, 0.4998], ["O", 0.0223, 0.5045, 0.8529], ["Zr", 0.7875, 0.7229, 0.8391], ["O", 0.047, 0.9773, 0.2969], ["O", 0.4069, 0.3009, 0.6925], ["Zr", 0.0597, 0.1019, 0.1677], ["O", 0.7763, 0.4802, 0.1399], ["O", 0.9243, 0.2089, 0.2008], ["O", 0.1431, 0.2265, 0.0605], ["O", 0.4781, 0.2245, 0.9909], ["Zr", 0.3181, 0.6951, 0.7159], ["O", 0.7991, 0.5578, 0.7652], ["O", 0.7253, 0.0524, 0.0779], ["O", 0.8757, 0.7762, 0.4741], ["Zr", 0.027, 0.9463, 0.8727], ["Zr", 0.7729, 0.6723, 0.1495], ["Zr", 0.2587, 0.3378, 0.3078], ["O", 0.8997, 0.3057, 0.9602], ["O", 0.136, 0.6763, 0.6371], ["O", 0.1079, 0.4446, 0.3604], ["O", 0.0419, 0.4921, 0.0813], ["Zr", 0.5376, 0.785, 0.9705], ["O", 0.1296, 0.6909, 0.3662], ["Zr", 0.1451, 0.0588, 0.4546], ["O", 0.6432, 0.8011, 0.1236], ["O", 0.1001, 0.2503, 0.8148], ["O", 0.6706, 0.8704, 0.8715], ["O", 0.0083, 0.1642, 0.5011], ["O", 0.0481, 0.9514, 0.6927], ["Zr", 0.5129, 0.2219, 0.8204], ["Sn", 0.666, 0.4487, 0.9963], ["O", 0.6887, 0.2822, 0.0698], ["O", 0.4086, 0.6653, 0.0011], ["Zr", 0.1643, 0.5297, 0.5148], ["Sn", 0.7918, 0.3152, 0.2204], ["O", 0.6052, 0.3987, 0.8381], ["O", 0.0812, 0.8338, 0.0042], ["Zr", 0.9822, 0.815, 0.3363], ["Zr", 0.2234, 0.2661, 0.6986], ["O", 0.8483, 0.3363, 0.6637], ["Sn", 0.3098, 0.161, 0.0323], ["O", 0.6284, 0.7051, 0.7178], ["O", 0.2782, 0.5091, 0.2324], ["Zr", 0.0016, 0.8016, 0.6298], ["Zr", 0.3409, 0.5077, 0.0622], ["O", 0.8579, 0.0232, 0.827], ["O", 0.1732, 0.1786, 0.3119], ["O", 0.5938, 0.403, 0.5653], ["Zr", 0.5174, 0.2736, 0.176], ["Sn", 0.6271, 0.0631, 0.4388], ["O", 0.9728, 0.7611, 0.8136], ["O", 0.4405, 0.3385, 0.3357], ["Sn", 0.4576, 0.3124, 0.5137], ["O", 0.778, 0.0138, 0.3587], ["O", 0.2344, 0.0089, 0.1105], ["Zr", 0.819, 0.1472, 0.9629], ["Sn", 0.7127, 0.9451, 0.209], ["O", 0.8155, 0.8395, 0.6844], ["Sn", 0.8573, 0.241, 0.5218], ["Sn", 0.833, 0.5583, 0.4145], ["Sn", 0.0718, 0.3571, 0.9568], ["O", 0.437, 0.5679, 0.7248], ["O", 0.3275, 0.8533, 0.6156], ["O", 0.7333, 0.1288, 0.5744], ["O", 0.2431, 0.4294, 0.9419], ["Sn", 0.7043, 0.769, 0.563], ["O", 0.3465, 0.7891, 0.2817], ["O", 0.5562, 0.9571, 0.3047], ["Zr", 0.0559, 0.6508, 0.9588], ["O", 0.1914, 0.6651, 0.0908], ["O", 0.9386, 0.6293, 0.2691], ["O", 0.9777, 0.0554, 0.0132], ["O", 0.4272, 0.8958, 0.0609], ["Sn", 0.3859, 0.955, 0.233], ["O", 0.4009, 0.8301, 0.8361], ["O", 0.2965, 0.9803, 0.3923], ["O", 0.7144, 0.6386, 0.3145], ["O", 0.3163, 0.6306, 0.5185], ["O", 0.2395, 0.1034, 0.6181], ["O", 0.1173, 0.4166, 0.6471], ["O", 0.3326, 0.3163, 0.1388], ["Zr", 0.2724, 0.793, 0.4399], ["O", 0.2105, 0.694, 0.861], ["O", 0.8808, 0.6857, 0.0006], ["O", 0.3249, 0.1538, 0.8458], ["O", 0.4827, 0.1413, 0.4936], ["O", 0.5099, 0.0485, 0.7451], ["O", 0.2117, 0.9525, 0.8626]]}, "structure_after_r2scan": {"lattice_angstrom": [[11.294, 0.155, -0.003], [0.155, 11.162, 0.144], [-0.003, 0.144, 11.281]], "sites_fractional": [["O", 0.6661, 0.6296, 0.9694], ["Sn", 0.3426, 0.9853, 0.7346], ["Zr", 0.2677, 0.8215, 0.9856], ["O", 0.4239, 0.1178, 0.1821], ["Sn", 0.1079, 0.5716, 0.2265], ["O", 0.8582, 0.8321, 0.2025], ["O", 0.7101, 0.5962, 0.5403], ["Sn", 0.949, 0.4676, 0.703], ["O", 0.0978, 0.8753, 0.4832], ["O", 0.6804, 0.1603, 0.8314], ["Zr", 0.6116, 0.5221, 0.6951], ["O", 0.6553, 0.221, 0.3012], ["O", 0.8288, 0.3746, 0.3931], ["Zr", 0.6967, 0.0024, 0.7396], ["O", 0.5159, 0.4464, 0.0927], ["O", 0.6196, 0.9245, 0.5631], ["O", 0.963, 0.5436, 0.5366], ["O", 0.2812, 0.3615, 0.4944], ["O", 0.0247, 0.5087, 0.851], ["Zr", 0.7897, 0.7233, 0.8386], ["O", 0.0472, 0.9766, 0.2949], ["O", 0.4033, 0.3026, 0.6906], ["Zr", 0.0618, 0.1023, 0.1655], ["O", 0.7736, 0.4781, 0.143], ["O", 0.9268, 0.2106, 0.2046], ["O", 0.1453, 0.2331, 0.0656], ["O", 0.479, 0.2236, 0.992], ["Zr", 0.3149, 0.6907, 0.713], ["O", 0.8031, 0.559, 0.7635], ["O", 0.7322, 0.0515, 0.0769], ["O", 0.8762, 0.7692, 0.4772], ["Zr", 0.0275, 0.9543, 0.8697], ["Zr", 0.7756, 0.6701, 0.1479], ["Zr", 0.2586, 0.3352, 0.3076], ["O", 0.8941, 0.3142, 0.9586], ["O", 0.1306, 0.6716, 0.6363], ["O", 0.1077, 0.4428, 0.3595], ["O", 0.0414, 0.4955, 0.0818], ["Zr", 0.5373, 0.7837, 0.9694], ["O", 0.1286, 0.6941, 0.3602], ["Zr", 0.1434, 0.058, 0.4554], ["O", 0.6448, 0.8009, 0.1201], ["O", 0.0965, 0.2497, 0.821], ["O", 0.6698, 0.8698, 0.87], ["O", 0.0069, 0.1657, 0.5024], ["O", 0.0466, 0.955, 0.6901], ["Zr", 0.5105, 0.2262, 0.8214], ["Sn", 0.6668, 0.4477, 0.9979], ["O", 0.6893, 0.2803, 0.0748], ["O", 0.4093, 0.6652, 0.0002], ["Zr", 0.1622, 0.5245, 0.5136], ["Sn", 0.7903, 0.3127, 0.2251], ["O", 0.6067, 0.3999, 0.8409], ["O", 0.0816, 0.8377, 0.0016], ["Zr", 0.9773, 0.8174, 0.3366], ["Zr", 0.2226, 0.2608, 0.7066], ["O", 0.8503, 0.3335, 0.67], ["Sn", 0.311, 0.1646, 0.0341], ["O", 0.631, 0.706, 0.7178], ["O", 0.2771, 0.5082, 0.2327], ["Zr", 0.001, 0.8048, 0.6314], ["Zr", 0.3383, 0.5076, 0.0616], ["O", 0.8562, 0.0254, 0.8274], ["O", 0.1714, 0.1779, 0.3133], ["O", 0.5936, 0.4008, 0.5687], ["Zr", 0.5179, 0.2707, 0.1764], ["Sn", 0.6298, 0.0632, 0.4355], ["O", 0.9728, 0.7665, 0.8141], ["O", 0.4417, 0.3351, 0.3345], ["Sn", 0.4582, 0.315, 0.5139], ["O", 0.7782, 0.9964, 0.3605], ["O", 0.2347, 0.0107, 0.1105], ["Zr", 0.8173, 0.152, 0.9605], ["Sn", 0.7111, 0.9417, 0.2079], ["O", 0.8146, 0.8434, 0.6827], ["Sn", 0.8554, 0.2431, 0.5272], ["Sn", 0.8327, 0.5601, 0.4151], ["Sn", 0.0676, 0.3605, 0.9591], ["O", 0.4418, 0.5686, 0.7254], ["O", 0.3244, 0.85, 0.6138], ["O", 0.7362, 0.1258, 0.5718], ["O", 0.2401, 0.4324, 0.9431], ["Sn", 0.7055, 0.7708, 0.5638], ["O", 0.3541, 0.7845, 0.286], ["O", 0.5567, 0.9575, 0.3033], ["Zr", 0.0582, 0.654, 0.9561], ["O", 0.1924, 0.6645, 0.0879], ["O", 0.9382, 0.6274, 0.2709], ["O", 0.9819, 0.0667, 0.0081], ["O", 0.4256, 0.8943, 0.0603], ["Sn", 0.3865, 0.9518, 0.2328], ["O", 0.4018, 0.8291, 0.8334], ["O", 0.2945, 0.9769, 0.3907], ["O", 0.7145, 0.6428, 0.3128], ["O", 0.3117, 0.6264, 0.5212], ["O", 0.2403, 0.1022, 0.6192], ["O", 0.1202, 0.4134, 0.6504], ["O", 0.3347, 0.3188, 0.1386], ["Zr", 0.2698, 0.7895, 0.4374], ["O", 0.2115, 0.6979, 0.8589], ["O", 0.8826, 0.6869, 0.9993], ["O", 0.3248, 0.1597, 0.8493], ["O", 0.4873, 0.1427, 0.4966], ["O", 0.5079, 0.0518, 0.7471], ["O", 0.2138, 0.9574, 0.8595]]}, "run_times": ["r²SCAN and HSE06 on the channel's crystal in our DFT code (8 atoms): 9 s on 16 vCPUs (AMD EPYC).", "melt, quench and vibrations of the glass with PET-MAD, 6 runs (105 atoms): 2,635 to 2,782 s each on 4 vCPUs (AMD EPYC).", "r²SCAN relaxation of the glass in our DFT code, 6 runs (105 atoms): 156 to 496 s each on 16 vCPUs (AMD EPYC, Intel Xeon).", "levels of the glass in our DFT code, once with HSE06 and twice with dielectric-dependent PBE0, 6 runs (105 atoms): 268 to 823 s each on 16 vCPUs (AMD EPYC, Intel Xeon).", "melt and quench of the insulator on the channel with PET-MAD, 10 runs (231 atoms): 689 to 1,535 s each on 16 vCPUs (AMD EPYC, Intel Xeon).", "r²SCAN relaxation of the stack in our DFT code, 10 runs (231 atoms): 81 to 292 s each on 16 vCPUs (AMD EPYC, Intel Xeon)."]}